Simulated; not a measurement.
{"formula": "Ti3Sb", "space_group": "Pm-3n", "property": "phonon-limited electrical resistivity", "method": {"name": "An attempt at harmonic phonons and their coupling to each spin's electrons by linear response in PBEsol, without spin–orbit coupling", "program": "dft", "known_error": "It leaves out magnons and disorder of the spins, and in our tests it gave 0.24 to 0.79 times the measured resistivities of seven magnets that are ordered at 300 K, and Fe's current a polarisation of 21%, against 77% measured in a film (arXiv:2412.20531)."}, "notes": ["It's in PBEsol since we don't run r²SCAN's linear response on magnets.", "The remaining notes are on the crystal's structure and ground state.", "r²SCAN can give a metal moments that are too large, or that the real one lacks, and can choose the wrong order."], "caution": "The crystal's structure or ground state is in some doubt; see the notes after the results.", "structure": {"cell": {"a": 5.227}, "sites": [["Ti", "6c", 0.25, 0, 0.5], ["Sb", "2a", 0, 0, 0]], "relaxed_in": "r²SCAN", "starting_structure": "a measured one from the Crystallography Open Database"}, "values": {"resistivity_300K_microohm_cm": null}, "ground_state": {"method": "r²SCAN", "program": "dft", "energy_above_hull_meV_per_atom": 0, "magnetic_order": "ferromagnetic"}, "notes_on_the_results": {"notes": ["No value is given. PBEsol loses its moments, so the response would be of another state than the ground state's. Either state may be the real one.", "The remaining notes are on the crystal's structure and ground state.", "Learned potentials relaxed some other structures of this formula and put them higher, and DFT didn't calculate them, so one may still be lower."]}, "run_times": {"this_property": ["PBEsol single point, 3 runs (8 atoms): from 5 s (54 k-points, spin-polarised) to 13 s (686 k-points, spin-polarised) on 4 vCPUs (Intel Xeon), summing to 23 s.", "PBEsol relaxation (8 atoms, 256 k-points, 4 steps): 6 s on 4 vCPUs (Intel Xeon).", "Together these used 1.9 vCPU-minutes."]}}